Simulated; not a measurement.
{"formula": "NaBrO3", "space_group": "P2_13", "property": "relaxed structure and ground state", "method": {"name": "MS2", "program": "VASP 6.6.1", "in_general": "The crystal is relaxed with density functional theory in VASP, a plane-wave PAW code, using MS2, a meta-GGA functional, with spin. DFT starts from a learned potential's guess (PET-MAD or PET-OMat) where that lies near the starting structure, and from the starting structure too where the guess goes far. A few collinear magnetic orders are tried wherever a moment survives, and the relaxation keeps the starting symmetry unless such an order lowers it. All this is at 0 K, for perfectly ordered crystals, without zero-point energy, spin–orbit coupling, a Hubbard U or long-range dispersion forces. VASP gives the energies, forces and stresses, and our own optimiser moves the atoms and the cell, with the stress corrected for the finite cutoff. In our tests, runs on one structure settled in states up to 0.17 eV per atom apart, and volumes were up to 8% too small."}, "structure": {"cell": {"a": 6.691}, "sites": [["Na", "4a", 0.0767, 0.0767, 0.0767], ["Br", "4a", 0.4048, 0.4048, 0.4048], ["O", "12b", 0.0069, 0.2147, 0.401]], "relaxed_in": "MS2", "starting_structure": "a measured one from the Crystallography Open Database", "before_relaxation": {"space_group": "P2_13", "cell": {"a": 6.707}, "sites": [["Na", "4a", 0.0775, 0.0775, 0.0775], ["Br", "4a", 0.4067, 0.4067, 0.4067], ["O", "12b", 0.0085, 0.2118, 0.4036]]}}, "values": {"volume_Å3_per_atom": 14.98, "density_g_per_cm3": 3.35, "formation_energy_eV_per_atom": -0.588, "band_gap_eV": 5.08, "least_direct_gap_eV": 5.08, "magnetic_order": "none"}, "measured": ["Measured at an unlisted temperature: a = 6.707 Å (Abrahams and Bernstein, Acta Crystallographica B 33, 3601, 1977; COD 2106225). The relaxed volume is 0.7% smaller. In the measured cell, the relaxed fractional coordinates put every atom within 0.03 Å of its measured place."], "notes_on_the_results": {"notes": ["Relaxed NaBrO₃: space group P2_13, 20 atoms in the primitive cell, 14.98 Å³ per atom, 3.35 g/cm³", "Neighbours: Na has 6 O (3 at 2.40 and 3 at 2.49 Å) [NaO₆ octahedron, angles 82 to 106°]. Br has 3 O at 1.67 Å [BrO₃ trigonal pyramid]. O has 1 Br at 1.67 Å and 2 Na at 2.40 and 2.49 Å.", "Formation energy: −0.588 eV per atom, from bcc Na (space group Im-3m), solid Br₂ (space group Cmce) and O₂ molecules.", "Magnetism: no moments survive from a start with parallel spins.", "Band gap (MS2): 5.08 eV, direct, at a point near k = (0.4, 0, 0). Here k is in the reciprocal axes of the conventional cell."]}, "run_times": {"this_calculation": ["VASP, MS2 single point, 2 runs (20 atoms): 2.2 min (5×5×5 k-mesh) and 2.3 min (3×3×3 k-mesh, spin-polarised, light settings) on 4 vCPUs (AMD EPYC).", "The learned potential PET-OMat, finite-difference Hessian to precondition DFT's relaxation (20 atoms): 8 s on 4 vCPUs (AMD EPYC).", "VASP, MS2 relaxation (20 atoms, 3×3×3 k-mesh, 3 steps): 3.6 min on 16 vCPUs (AMD EPYC).", "VASP, MS2 single point with band energies (20 atoms, 32 k-points, bands at 52 k-points): 5.7 min on 16 vCPUs (AMD EPYC).", "Together these used 2.8 vCPU-hours."]}}